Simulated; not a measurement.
{"material": "A free film of polar orthorhombic (Pca2₁) ZrO2 with (001) faces, 6 layers of cations thick, in a 1×2 cell, at its crystal's own lattice, with 2 × (OH⁻ added on the polarisation's positive face and H⁺ added on its negative one) in the cell, doped with 1 × (2 Nd for Zr and 1 O vacancy) in the cell", "series": ["A free film of polar orthorhombic (Pca2₁) ZrO2 with (001) faces, 6 layers of cations thick, in a 1×2 cell, at its crystal's own lattice, with 2 × (OH⁻ added on the polarisation's positive face and H⁺ added on its negative one) in the cell, doped with 1 × (a dopant's neutral group) in the cell. What changes is the dopant.", "A free film of a compound in the phase polar orthorhombic (Pca2₁) with (001) faces, 6 layers of cations thick, in a 1×2 cell, at its crystal's own lattice, with 2 × (OH⁻ added on the polarisation's positive face and H⁺ added on its negative one) in the cell, doped with 1 × (2 Nd for the host's cation and 1 O vacancy) in the cell. What changes is the compound.", "A free film of ZrO2, 6 layers of cations thick, with 4 in each, at its crystal's own lattice, doped with 1 × (2 Nd for Zr and 1 O vacancy) in the cell. What changes is the phase and its face."], "method": "Plane-wave PAW DFT in VASP 6.6.1, with static nuclei and a 600 eV cutoff, on a neutral periodic film of Zr22Nd2O49H4 with 14 Å of vacuum and a dipole correction. It was cut from the crystal's r²SCAN+rVV10 structure (indexed on a cell of 5.273, 5.062 and 5.085 Å at 90.0°, 90.0° and 90.0°), with a face of 5.062 × 10.546 Å at 90.0°. The 4f shell of Nd is held in the core. Energies are on a 2×1 k-mesh that is shifted off Γ. Levels are on a 2×1 one with Γ, which can miss a band's edge, and so are HSE06's energies, as differences from r²SCAN+rVV10's. One-shot HSE06 is HSE06's energy and levels on r²SCAN+rVV10's orbitals, without self-consistency. There is no vibrational energy, substrate or electrode. The cell has 24 cation sites, 4 in each layer, so the dopants aren't dilute. At each depth the learned potential PET-MAD, with an electrostatic term of ours, searched their sites and surroundings, from the undoped film's r²SCAN+rVV10 structure. The dopants stay in the named layers of cations, or for an anion beside them, and anything that only balances their charge may lie about a layer further. The middle is only 2 layers under a face's, so it isn't the bulk. It is both central layers, which dopants may share, so the sign of the vacuum's step there can depend on which the search took. The faces' water and hydroxyls start as in the undoped film. Their protons may move, and their O may be replaced or taken, but they weren't otherwise searched again. A vacancy is the undoped film's site that ends empty, so one at an adsorbed water's or hydroxyl's place means that this has filled the vacancy in the lattice. r²SCAN+rVV10 relaxed the lowest few, with every atom free and steps from PET-MAD, and the other functionals' values are single points on the lowest that keeps the phase, or failing that the lowest. For the solution energy the undoped film takes up 2 cations of hexagonal Nd2O3 and gives off 2 cations of monoclinic ZrO2. By our own mark, a doped film keeps its phase if the bonds of the half of its cations that lie furthest from the dopants are, as vectors, within 0.16 Å of the undoped film's on average.", "known_errors": ["r²SCAN+rVV10's segregation energies, against 4 estimated from annealed surfaces (Y in ZrO2 and Al2O3, Ca in MgO and Mg in Al2O3): 143% off on average (our mark is 50%), and 3 are too large in size; 4 of 4 have the right sign. This missed our marks. Their trends across dopants, and the solution energies, are unchecked.", "The crystals' ionisation energies in HSE06, one-shot or self-consistent, against 9 from photoemission on oxides and GaN: 7% off on average (our mark is 10%), and 3 are too large in size; the changes between them are 71% off (mark 50%), and 24 of 27 go the right way. This missed our marks.", "A search with twice the effort, from another seed, found a lower form, by over 0.05 eV a cell, in 3 of 35 of the dopants' depths that keep their phase. The largest gain was 1.05 eV a cell, or 70% of their mean solution energy.", "With hydrogen on the faces, the levels depend on which of several nearly tied arrangements is lowest. In 33 of our first 94 watered films with several forms, those within 0.1 eV of each other differed by over 0.5 eV in the vacuum's step, and by up to 1.9 eV, or 30% of an ionisation energy.", "In PBEsol, Quantum ESPRESSO's energies for each area differ from VASP's by 1.1% on average, in 82 of our bare films.", "On average over the 319 of our bare ZrO2 films that had both, one-shot HSE06 differs from self-consistent HSE06 by 0.2% in the energy for each area, +0.05 eV (+0.6%) in the ionisation energy and +0.12 eV (+2.4%) in the gap.", "A dopant's own empty level may be further off. One-shot gaps are wider than self-consistent ones by 10% in TiO2, 32% in CeO2, and within 5% of them in our other compounds that had both.", "A doped film often has several nearly tied forms, and which is lowest can change the vacuum's step by 1 eV, or as much as its whole size."], "doubts": ["Some of these results are doubtful; see the notes after them."], "thickness_at_the_crystal's_density_nm": 1.53, "the_polarisation's_positive_face": "bottom", "segregation_energy_eV_per_Nd": {"about": "The film's energy with the dopants there, over that with them in its middle.", "in the top layer": {"r²SCAN+rVV10": -0.546, "r²SCAN": -0.493, "PBEsol": -0.439, "LDA": -0.513, "one-shot HSE06": -0.411, "methods_agree_on_the_sign": "yes"}, "in the bottom layer": {"r²SCAN+rVV10": -0.583, "r²SCAN": -0.552, "PBEsol": -0.43, "LDA": -0.444, "one-shot HSE06": -0.429, "methods_agree_on_the_sign": "yes"}}, "about_the_edges": "Against the vacuum beside each face. The film's own edges are its last filled and first empty levels, wherever in the film they lie.", "the_undoped_film's_own_edges_eV": {"r²SCAN+rVV10": {"top": {"ionisation_energy": 5.89, "electron_affinity": 1.75}, "bottom": {"ionisation_energy": 6.8, "electron_affinity": 2.66}, "gap": 4.14}, "one-shot HSE06": {"top": {"ionisation_energy": 6.64, "electron_affinity": 1.3}, "bottom": {"ionisation_energy": 7.55, "electron_affinity": 2.22}, "gap": 5.34}}, "about_the_sites": "Coordinations are Hoppe's effective ones, with their weighted bond lengths, and charges are Bader's. A vacancy's place is the undoped film's O site that is left over when the others are paired with the doped film's anions. Those often move so that two or more sites share the vacancy, and another of them, a few Å away, could then as well have been given.", "with_the_dopants": {"in the top layer": {"search": "PET-MAD relaxed 1456 starts, of which 1 left the phase, and r²SCAN+rVV10 relaxed 3. Of PET-MAD's starts, 19 came from the forms that like dopants or hosts take. The others ended +0.01 and +0.01 eV from this one.", "r²SCAN+rVV10_change_in_the_bonds_far_from_them_A": 0.01, "that_change_in_each_layer_from_the_top_A": [0.98, 0.29, 0.07, 0.02, 0.01, 0.0], "solution_energy_eV_per_Nd": {"r²SCAN+rVV10": -0.536, "r²SCAN": -0.522, "PBEsol": -0.54, "LDA": -0.626, "one-shot HSE06": -0.553, "methods_agree_on_the_sign": "yes"}, "change_from_the_undoped_film_in_the_top's_vacuum_over_the_bottom's_eV": {"r²SCAN+rVV10": 0.18, "r²SCAN": 0.17, "PBEsol": 0.19, "LDA": 0.2}, "the_film's_own_edges_eV": {"r²SCAN+rVV10": {"top": {"ionisation_energy": 5.96, "electron_affinity": 1.91}, "bottom": {"ionisation_energy": 6.7, "electron_affinity": 2.65}, "gap": 4.04}, "one-shot HSE06": {"top": {"ionisation_energy": 6.72, "electron_affinity": 1.47}, "bottom": {"ionisation_energy": 7.46, "electron_affinity": 2.21}, "gap": 5.25}}, "r²SCAN+rVV10_sites": [{"what": "Nd", "depth_under_the_top_layer_A": -0.22, "coordination": 4.9, "bond_A": 2.345, "bader_charge_e": 2.17}, {"what": "Nd", "depth_under_the_top_layer_A": -0.2, "distances_to_those_before_A": [5.23], "coordination": 5.5, "bond_A": 2.362, "bader_charge_e": 2.18}, {"what": "O vacancy", "depth_under_the_top_layer_A": -1.16, "distances_to_those_before_A": [2.06, 3.79]}]}, "in the middle": {"search": "PET-MAD relaxed 911 starts, of which 397 left the phase, and r²SCAN+rVV10 relaxed 8. Of PET-MAD's starts, 15 came from the forms that like dopants or hosts take. The others ended -0.01 (out of the phase), +0.27, +0.38, +0.39 (out of the phase), +0.68, +0.68 and +0.71 eV from this one.", "r²SCAN+rVV10_change_in_the_bonds_far_from_them_A": 0.15, "that_change_in_each_layer_from_the_top_A": [0.5, 0.54, 0.42, 0.19, 0.05, 0.03], "solution_energy_eV_per_Nd": {"r²SCAN+rVV10": 0.01, "r²SCAN": -0.029, "PBEsol": -0.1, "LDA": -0.113, "one-shot HSE06": -0.142, "methods_agree_on_the_sign": "too close to tell"}, "change_from_the_undoped_film_in_the_top's_vacuum_over_the_bottom's_eV": {"r²SCAN+rVV10": 1.43, "r²SCAN": 1.43, "PBEsol": 1.35, "LDA": 1.37}, "the_film's_own_edges_eV": {"r²SCAN+rVV10": {"top": {"ionisation_energy": 7.01, "electron_affinity": 3.07}, "bottom": {"ionisation_energy": 6.49, "electron_affinity": 2.54}, "gap": 3.95}, "one-shot HSE06": {"top": {"ionisation_energy": 7.78, "electron_affinity": 2.62}, "bottom": {"ionisation_energy": 7.25, "electron_affinity": 2.1}, "gap": 5.15}}, "r²SCAN+rVV10_sites": [{"what": "Nd", "depth_under_the_top_layer_A": 5.23, "coordination": 6.0, "bond_A": 2.344, "bader_charge_e": 2.13}, {"what": "Nd", "depth_under_the_top_layer_A": 5.0, "distances_to_those_before_A": [3.53], "coordination": 6.0, "bond_A": 2.347, "bader_charge_e": 2.15}, {"what": "O vacancy", "depth_under_the_top_layer_A": 3.52, "distances_to_those_before_A": [3.17, 1.85]}]}, "in the bottom layer": {"search": "PET-MAD relaxed 1212 starts, of which 0 left the phase, and r²SCAN+rVV10 relaxed 3. Of PET-MAD's starts, 18 came from the forms that like dopants or hosts take. The others ended +0.03 and +0.22 eV from this one.", "r²SCAN+rVV10_change_in_the_bonds_far_from_them_A": 0.02, "that_change_in_each_layer_from_the_top_A": [0.01, 0.01, 0.03, 0.08, 0.25, 0.68], "solution_energy_eV_per_Nd": {"r²SCAN+rVV10": -0.573, "r²SCAN": -0.581, "PBEsol": -0.53, "LDA": -0.557, "one-shot HSE06": -0.571, "methods_agree_on_the_sign": "yes"}, "change_from_the_undoped_film_in_the_top's_vacuum_over_the_bottom's_eV": {"r²SCAN+rVV10": 0.28, "r²SCAN": 0.29, "PBEsol": 0.29, "LDA": 0.31}, "the_film's_own_edges_eV": {"r²SCAN+rVV10": {"top": {"ionisation_energy": 5.51, "electron_affinity": 1.7}, "bottom": {"ionisation_energy": 6.14, "electron_affinity": 2.33}, "gap": 3.81}, "one-shot HSE06": {"top": {"ionisation_energy": 6.28, "electron_affinity": 1.31}, "bottom": {"ionisation_energy": 6.91, "electron_affinity": 1.94}, "gap": 4.98}}, "r²SCAN+rVV10_sites": [{"what": "Nd", "depth_under_the_top_layer_A": 12.75, "coordination": 5.7, "bond_A": 2.388, "bader_charge_e": 2.18}, {"what": "Nd", "depth_under_the_top_layer_A": 12.91, "distances_to_those_before_A": [3.66], "coordination": 6.8, "bond_A": 2.452, "bader_charge_e": 2.19}, {"what": "O vacancy", "depth_under_the_top_layer_A": 13.99, "distances_to_those_before_A": [2.35, 4.37]}]}}, "r²SCAN+rVV10_structure_with_the_dopants_in_the_bottom_layer": {"cell_A": [[5.062, 0.0, 0.0], [0.0, 10.546, 0.0], [0.0, 0.0, 31.0]], "fractional_positions": {"H": "0.4600 0.1196 0.7736; 0.4202 0.6346 0.7735; 0.2615 0.2180 0.2521; 0.7966 0.5420 0.2264", "O": "0.9648 0.8989 0.7439; 0.4412 0.6585 0.7438; 0.4481 0.1073 0.7430; 0.4925 0.3821 0.7407; 0.9084 0.6699 0.6849; 0.9384 0.1641 0.6847; 0.0356 0.4184 0.6842; 0.4808 0.8687 0.6729; 0.9769 0.9046 0.6621; 0.4455 0.6095 0.6611; 0.4585 0.1164 0.6609; 0.5243 0.3636 0.6590; 0.9208 0.5710 0.6002; 0.0680 0.3167 0.5986; 0.9374 0.0714 0.5959; 0.0628 0.8115 0.5927; 0.5437 0.8851 0.5845; 0.4631 0.6353 0.5797; 0.4639 0.1344 0.5792; 0.5381 0.3833 0.5789; 0.0732 0.4355 0.5170; 0.9282 0.1839 0.5164; 0.0741 0.9341 0.5156; 0.9362 0.6803 0.5142; 0.5454 0.8656 0.4996; 0.4636 0.1160 0.4981; 0.4654 0.6147 0.4968; 0.5407 0.3674 0.4967; 0.0792 0.3150 0.4360; 0.9334 0.0660 0.4348; 0.0728 0.8154 0.4329; 0.9344 0.5696 0.4311; 0.5437 0.8818 0.4172; 0.4629 0.1342 0.4170; 0.4649 0.6324 0.4146; 0.5440 0.3840 0.4131; 0.0622 0.4263 0.3557; 0.9429 0.1770 0.3514; 0.0396 0.9171 0.3498; 0.9856 0.6631 0.3406; 0.4570 0.1218 0.3371; 0.5219 0.8870 0.3369; 0.4964 0.6349 0.3322; 0.5382 0.3692 0.3266; 0.8619 0.0305 0.2786; 0.2572 0.8300 0.2673; 0.0175 0.3197 0.2665; 0.4063 0.1544 0.2546; 0.7987 0.5837 0.2539", "Zr": "0.1819 0.7822 0.7081; 0.7424 0.0069 0.7030; 0.6786 0.5032 0.7014; 0.2874 0.2650 0.7010; 0.7389 0.7403 0.6248; 0.2589 0.9819 0.6196; 0.7323 0.2315 0.6189; 0.2595 0.4874 0.6186; 0.7353 0.0145 0.5382; 0.7308 0.5170 0.5382; 0.2676 0.7626 0.5376; 0.2685 0.2657 0.5372; 0.2692 0.9833 0.4566; 0.7369 0.2348 0.4563; 0.7375 0.7344 0.4559; 0.2666 0.4850 0.4547; 0.7285 0.0178 0.3755; 0.2780 0.2689 0.3734; 0.2779 0.7650 0.3719; 0.7262 0.5205 0.3715; 0.2445 0.9978 0.2946; 0.7399 0.2185 0.2928", "Nd": "0.2086 0.5092 0.2921; 0.7714 0.7850 0.2870"}}, "notes_on_the_results": {"doubts": ["With the host's own atoms put back, the film with the dopants in the bottom layer relaxes in PET-MAD to 0.38 eV over the undoped film, so its values probably include a lasting rearrangement of the host or its protons.", "With the dopants in the middle, the bonds of a face's layer change by 0.50 Å, though the film passes our mark, so the values that count from it include that rearrangement."]}, "run_times": ["a crystal's r²SCAN+rVV10 relaxation in VASP, with steps from PET-MAD, 2 runs (12 atoms): 274 to 1,361 s each on 16 vCPUs (AMD EPYC).", "a search of the faces with the learned potential PET-MAD, 4 runs (36 to 78 atoms): 276 to 700 s each on 16 vCPUs (AMD EPYC, Intel Xeon).", "a film's r²SCAN+rVV10 relaxation in VASP, with steps from PET-MAD, 19 runs (77 to 78 atoms): 842 to 2,850 s each on 16 vCPUs (AMD EPYC, Intel Xeon).", "a search of the dopants' sites with the learned potential PET-MAD, 16 runs (77 atoms): 354 to 1,361 s each on 32 vCPUs (AMD EPYC, Intel Xeon).", "a search of the dopants' sites with the learned potential PET-MAD, 10 runs (77 atoms): 36 to 169 s each on 8 vCPUs (AMD EPYC, Intel Xeon).", "a film's single points in VASP, in r²SCAN+rVV10, r²SCAN, PBEsol and the LDA, with Bader's charges by critic2, 4 runs (77 to 78 atoms): 2,317 to 3,666 s each on 16 vCPUs (AMD EPYC, Intel Xeon).", "a film's one-shot HSE06 single point in VASP, after one in r²SCAN+rVV10, 4 runs (77 to 78 atoms): 637 to 1,219 s each on 32 vCPUs (AMD EPYC, Intel Xeon).", "a crystal's single points in VASP, in r²SCAN+rVV10, r²SCAN, PBEsol and the LDA, with Bader's charges by critic2, 2 runs (5 to 24 atoms): 89 to 511 s each on 8 vCPUs (AMD EPYC).", "a crystal's one-shot HSE06 single point in VASP, after one in r²SCAN+rVV10 (24 atoms): 177 s on 16 vCPUs (AMD EPYC).", "a crystal's r²SCAN+rVV10 relaxation in VASP, with steps from PET-MAD (5 atoms): 235 s on 8 vCPUs (AMD EPYC).", "a crystal's one-shot HSE06 single point in VASP, after one in r²SCAN+rVV10, 2 runs (5 to 12 atoms): 54 to 197 s each on 8 vCPUs (AMD EPYC).", "a crystal's single points in VASP, in r²SCAN+rVV10, r²SCAN, PBEsol and the LDA, with Bader's charges by critic2 (12 atoms): 179 s on 16 vCPUs (AMD EPYC)."]}